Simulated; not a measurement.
{"formula": "IrPt3Zn4", "space_group": "P4/mmm", "property": "relaxed structure and formation energy", "method": {"name": "r²SCAN", "program": "our DFT code", "known_error": "On alloys and other crystals with few anions or none in our tests, it missed measured formation enthalpies by 0.05 eV per atom and volumes by 1.5% on average. Its competing phases and elements may have used any of our builds. Put on one zero, their energies agreed within 0.13 meV per atom in nine of ten, but about one magnetic run in fifty ended in another state."}, "notes": ["A learned potential took the relaxation's first steps, and DFT finished it. No distortion of lower symmetry was looked for, except any that an order of spins or orbitals brings, so the crystal may be unstable against one.", "The values with spin–orbit coupling rest on a further run, with no atom moved. All the others leave it out. In our tests on six compounds, our DFT code and VASP differed by 0.01 eV per atom on average in the coupling's effect on the formation energy.", "The hull is built from a list of measured and predicted phases of these elements, in the same method. Most of those were relaxed by a learned potential and then loosely by DFT, which in a few left the potential's cell as it was.", "In our tests the cohesive energies of 22 transition metals missed by 0.4 eV per atom on average, and a compound carries its elements' errors in proportion.", "The states at the Fermi level are averaged over about 0.1 eV.", "A label such as Pt1 counts that element's sites, in the structure's order.", "The formation energy is relative to fcc Ir, fcc Pt and hcp Zn.", "Our list of phases has no other structure of this formula, so none was compared."], "structure": {"cell": {"a": 2.852, "c": 13.807}, "sites": [["Ir", "1a", 0, 0, 0], ["Pt", "1b", 0, 0, 0.5], ["Pt", "2g", 0, 0, 0.2482], ["Zn", "2h", 0.5, 0.5, 0.1215], ["Zn", "2h", 0.5, 0.5, 0.3734]], "relaxed_in": "r²SCAN", "before_relaxation": {"source": "a calculated one from the Alexandria database", "space_group": "P4/mmm", "cell": {"a": 2.872, "c": 14.059}, "sites": [["Ir", "1a", 0, 0, 0], ["Pt", "1b", 0, 0, 0.5], ["Pt", "2g", 0, 0, 0.248], ["Zn", "2h", 0.5, 0.5, 0.1213], ["Zn", "2h", 0.5, 0.5, 0.3734]]}}, "values": {"formation_energy_eV_per_atom": -0.506, "energy_above_hull_meV_per_atom": 28, "cohesive_energy_eV_per_atom": 4.26, "band_gap_eV": 0.0, "states_at_fermi_level_per_eV_per_atom": 0.3, "unenhanced_sommerfeld_coefficient_mJ_per_K2_per_mol_of_atoms": 0.71, "density_g_per_cm3": 15.36, "volume_Å3_per_atom": 14.04, "magnetic_order": "none", "formation_energy_with_spin_orbit_eV_per_atom": -0.479, "band_gap_with_spin_orbit_eV": 0.0, "states_at_fermi_level_with_spin_orbit_per_eV_per_atom": 0.34, "dimensions_of_bonding": 3, "is_polar": false, "nearest_neighbours_Å": {"Ir–Zn": 2.62, "Pt–Zn": 2.66}, "neighbours": {"Ir": "8 Zn at 2.62 Å and 4 Ir at 2.85 Å [cuboctahedron]", "Pt1": "8 Zn at 2.67 Å and 4 Pt at 2.85 Å [cuboctahedron]", "Pt2": "8 Zn (4 at 2.66 and 4 at 2.67 Å) and 4 Pt at 2.85 Å [cuboctahedron]", "Zn1": "4 Ir at 2.62 Å, 4 Pt at 2.67 Å and 4 Zn at 2.85 Å [cuboctahedron]", "Zn2": "8 Pt (4 at 2.66 and 4 at 2.67 Å) and 4 Zn at 2.85 Å [cuboctahedron]"}, "shortest_distances_of_other_pairs_Å": {"Ir–Pt": 3.43}, "lowest_mixture_of_other_formulas": [{"formula": "PtZn", "space_group": "P4/mmm", "share_of_atoms": 0.75, "formation_energy_eV_per_atom": -0.632, "structure_is_from": "the Materials Project"}, {"formula": "IrZn", "space_group": "C2/m", "share_of_atoms": 0.25, "formation_energy_eV_per_atom": -0.24, "structure_is_from": "OQMD"}], "energy_above_that_mixture_meV_per_atom": 28}, "notes_on_the_results": {"notes": ["No lower state came from starting with parallel or opposed spins."]}, "run_times": {"relaxation_and_ground_state": ["The learned potential PET-MAD, first guess at the structure, which DFT may not use (8 atoms): 17 s on 4 vCPUs (AMD EPYC).", "Our DFT code, r²SCAN single point, 9 runs: from 7 s (8 atoms, 288 k-points, light settings) to 30 s (16 atoms, 144 k-points, spin-polarised, light settings) on 4 vCPUs (AMD EPYC), summing to 2.5 min.", "Our DFT code, r²SCAN single point (16 atoms, 144 k-points, spin-polarised, light settings): 12 s on 16 vCPUs (AMD EPYC).", "Our DFT code, r²SCAN relaxation (8 atoms, 324 k-points, 7 steps): 16 s on 4 vCPUs (AMD EPYC).", "Our DFT code, r²SCAN single point with band energies (8 atoms, 392 k-points, bands at 213 k-points): 23 s on 4 vCPUs (AMD EPYC).", "Our DFT code, r²SCAN single point with density of states (8 atoms, 200 k-points, 1,600-point k-mesh for the density of states): 14 s on 4 vCPUs (AMD EPYC).", "Our DFT code, r²SCAN+SOC single point with density of states (8 atoms, 200 k-points, 1,600-point k-mesh for the density of states): 17 s on 16 vCPUs (AMD EPYC).", "Together these used 22 vCPU-minutes."]}}